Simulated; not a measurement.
{"conductor": "PtAl (B20)", "space_group": "P2_13 (198)", "shape": "a free-standing wire along [111]", "atoms_in_the_bare_cut's_repeat": "Al8Pt8", "nominal_diameter_nm_at_r²SCAN's_lattice": 0.59, "series": ["The wires of PtAl (B20) along [111]"], "about": "The ballistic conductance counts the channels that are open along the current, with the atoms at rest. It's the most that this perfect periodic structure could pass, with ideal contacts, and isn't a resistivity: a real line conducts far less once it's longer than a mean free path, and roughness can scatter its surface's states most.", "method": "Plane-wave PAW DFT in VASP, in r²SCAN, PBEsol, RPBE and PBEsol+SOC, at 450 eV, with the datasets Al and Pt, about 11 Å of vacuum and no dipole correction. The structure is r²SCAN's, and in PBEsol and RPBE it's scaled evenly to that method's own bulk volume, without being relaxed again. PBEsol+SOC adds spin–orbit coupling to PBEsol's converged potential, without further self-consistency. The self-consistent run, which gives the work function, has a Gaussian smearing of 0.06 eV, and k-points that span 60 Å or more. In its fixed potential we took the bands and their slopes at 28 k-points in r²SCAN, on a mesh that is 3 times as fine near the Fermi level. Our own script then continued each level linearly across its cell of that mesh, found the chemical potential at 300 K, and averaged the number of open channels over the electrons' energies. The bulk's values are calculated likewise, along the same direction. The nominal diameter and cross-section are those of a cylinder that holds the conductor's atoms at the bulk's mean volume for an atom. The excess energy is at 0 K, over as much of the bulk crystal as its atoms make. 1 fΩ m² is 10⁻¹⁵ Ω m², and one quantum is 77.5 µS.", "structure_found_by": "Of the round cuts of about this diameter through the crystal, we took the one that breaks the fewest bonds for its girth and keeps near the formula, by a count of bonds and not by DFT. It keeps r²SCAN's bulk lattice along its axis, in the shortest repeat. PBEsol relaxed all its atoms, both as cut and from a shaken start with no symmetry. The shaken one ended no lower, to within 6 meV, so r²SCAN then relaxed the other. Longer repeats and other packings weren't searched, so it needn't be the lowest form, and a real wire might reconstruct or break up. r²SCAN's relaxation has 0.1 eV of smearing, and k-points that span 40 Å or more. With those it also tried a start with parallel moments and one with mixed signs. No moment of 0.1 μB stayed that lowers the cell by 3 meV, so the final runs start with no spin. r²SCAN was also searched again with its final run's settings, from parallel and mixed moments, and the lowest settled state is taken if it's over 3 meV lower, in that method alone and with no further relaxation.", "tests": "Our sums gave free electrons' exact conductance within 1% in one, two and three dimensions, but they can miscount at a node or a small gap, usually upwards, unless the mesh there is very fine. Several metals' bulk conductances are within about 1% of those that a second code, our DFT code, gave by another method, and CoSi's and CuAl2's within 3%. A finer mesh moved most tested bulks' by at most about 1%. In six wires, of Cu, Ru, Mo, NiAl, CoSi and NbAs, a cutoff of 600 eV, 5 Å more vacuum or denser k-points in the self-consistent run moved r²SCAN's conductance by at most 1.3%, its excess energy by 0.2% and its work function by 0.09 eV (2%). Two other settings matter more. ", "lab_check": "The conductance hasn't been checked against measurements. The work functions missed our check, on 24 clean faces of ten elements, in films of 1.5 nm or more, against Derry, Kern and Worth's recommended values (as arXiv:1902.07811 quotes them). On average r²SCAN's were 0.28 eV (5.9%) off, PBEsol's 0.20 eV (4.2%) and RPBE's 0.41 eV (8.7%), mostly too low, where our mark was 5%. Their changes between faces were 38 to 43% off, against a mark of 35%, though about 89% had the right sign.", "doubts": ["Some of these results are doubtful; see the notes after them."], "results": {"r²SCAN": {"ballistic_conductance_along": {"[111]": {"in_quanta_of_2e2_over_h": 0.96, "per_area_of_the_cross_section_per_fOhm_m2": 0.271, "the_bulk's_per_fOhm_m2": 0.202, "over_the_bulk's": 1.34, "quanta_with_the_chemical_potential_shifted_by_eV": {"-0.2": 1.0, "-0.1": 0.98, "+0.1": 1.09, "+0.2": 1.56}, "conductivity_over_the_bulk's_if_all_states_had_one_lifetime": 0.62}}, "density_of_states_at_the_chemical_potential_per_eV_and_atom_of_the_conductor": 0.53, "the_bulk's_density_of_states": 0.136, "work_function_eV": 4.43, "excess_energy_eV_per_atom": 1.164, "excess_energy_per_nominal_surface_J_m2": 1.9}, "PBEsol": {"lengths_scaled_by": 0.9981, "ballistic_conductance_along": {"[111]": {"in_quanta_of_2e2_over_h": 1.16, "per_area_of_the_cross_section_per_fOhm_m2": 0.328, "the_bulk's_per_fOhm_m2": 0.208, "over_the_bulk's": 1.57, "quanta_with_the_chemical_potential_shifted_by_eV": {"-0.2": 1.04, "-0.1": 0.993, "+0.1": 1.08, "+0.2": 2.13}, "conductivity_over_the_bulk's_if_all_states_had_one_lifetime": 0.814}}, "density_of_states_at_the_chemical_potential_per_eV_and_atom_of_the_conductor": 0.651, "the_bulk's_density_of_states": 0.149, "work_function_eV": 4.47, "excess_energy_eV_per_atom": 1.241, "excess_energy_per_nominal_surface_J_m2": 2.03}, "RPBE": {"lengths_scaled_by": 1.0133, "ballistic_conductance_along": {"[111]": {"in_quanta_of_2e2_over_h": 1.26, "per_area_of_the_cross_section_per_fOhm_m2": 0.347, "the_bulk's_per_fOhm_m2": 0.233, "over_the_bulk's": 1.49, "quanta_with_the_chemical_potential_shifted_by_eV": {"-0.2": 1.05, "-0.1": 1.0, "+0.1": 1.05, "+0.2": 1.74}, "conductivity_over_the_bulk's_if_all_states_had_one_lifetime": 0.808}}, "density_of_states_at_the_chemical_potential_per_eV_and_atom_of_the_conductor": 0.679, "the_bulk's_density_of_states": 0.185, "work_function_eV": 4.32, "excess_energy_eV_per_atom": 0.935, "excess_energy_per_nominal_surface_J_m2": 1.49}, "PBEsol+SOC": {"lengths_scaled_by": 0.9981, "ballistic_conductance_along": {"[111]": {"in_quanta_of_2e2_over_h": 1.17, "per_area_of_the_cross_section_per_fOhm_m2": 0.331, "the_bulk's_per_fOhm_m2": 0.202, "over_the_bulk's": 1.63, "quanta_with_the_chemical_potential_shifted_by_eV": {"-0.2": 1.1, "-0.1": 1.02, "+0.1": 1.21, "+0.2": 2.08}, "conductivity_over_the_bulk's_if_all_states_had_one_lifetime": 0.803}}, "density_of_states_at_the_chemical_potential_per_eV_and_atom_of_the_conductor": 0.515, "the_bulk's_density_of_states": 0.167}}, "agreement_on_the_conductance_per_area": {"[111]": {"range_across_methods_as_percent_of_their_mean": 24, "it_is": "above the bulk's in every method"}}, "inside_the_wire": {"about": "In r²SCAN. The shares of the conductance along [111] weigh each state by its projections on the atoms' spheres, which favour d orbitals.", "a_bond_joins_atoms_of_the_ideal_cut_within_A": 3.12, "percent_of_the_bulk's_bonds_lost": 47, "mean_change_in_a_bond's_length_percent": 6.5, "widest_distance_across_between_nuclei_A": 4.9, "percent_of_atoms_that_lost_a_bond": 100, "percent_of_the_conductance_on_those": 100}, "structure_in_r²SCAN": {"repeat_A": [[8.4479, 0.0, 0.0]], "currents'_directions": {"[111]": [1.0, 0.0, 0.0]}, "atoms_A": [["Al", 1.384, 4.463, 7.286], ["Pt", 4.01, 2.845, 7.489], ["Pt", 2.198, 3.52, 5.294], ["Al", 3.394, 4.324, 9.34], ["Pt", 8.29, 2.492, 6.695], ["Al", 6.829, 6.205, 6.757], ["Al", 3.988, 5.08, 6.288], ["Pt", 6.082, 5.128, 4.843], ["Al", 7.721, 3.624, 8.854], ["Pt", 1.57, 2.727, 9.012], ["Al", 2.108, 1.516, 6.861], ["Pt", 2.756, 6.246, 8.086], ["Al", 6.087, 3.31, 6.448], ["Pt", 8.438, 5.974, 8.453], ["Pt", 5.714, 4.947, 8.537], ["Al", -0.169, 3.998, 4.764]]}, "notes_on_the_results": {"doubts": ["An atom moved by 1.7 Å from the ideal cut, so this has partly rebuilt itself, and may no longer have the named faces or the crystal's packing."]}, "run_times": ["r²SCAN relaxation of a bulk crystal, in VASP, 2 runs (8 atoms): 48 to 188 s each on 16 vCPUs (AMD EPYC).", "r²SCAN bands of a bulk crystal, in VASP (8 atoms): 1,477 s on 32 vCPUs (AMD EPYC).", "PBEsol relaxation of a bulk crystal, in VASP, 2 runs (8 atoms): 23 to 57 s each on 16 vCPUs (AMD EPYC, Intel Xeon).", "PBEsol bands of a bulk crystal, in VASP (8 atoms): 867 s on 32 vCPUs (Intel Xeon).", "RPBE relaxation of a bulk crystal, in VASP, 2 runs (8 atoms): 16 to 48 s each on 16 vCPUs (Intel Xeon).", "RPBE bands of a bulk crystal, in VASP (8 atoms): 452 s on 32 vCPUs (AMD EPYC).", "PBEsol bands with spin–orbit coupling of a bulk crystal, in VASP (8 atoms): 1,218 s on 32 vCPUs (Intel Xeon).", "PBEsol relaxation of a wire, in VASP, which ended unfinished, 6 runs (16 atoms): 347 to 603 s each on 32 vCPUs (AMD EPYC, Intel Xeon).", "PBEsol relaxation of a wire, in VASP, 2 runs (16 atoms): 184 to 386 s each on 32 vCPUs (AMD EPYC, Intel Xeon).", "r²SCAN relaxation of a wire, in VASP (16 atoms): 478 s on 32 vCPUs (Intel Xeon).", "r²SCAN single point of a wire, in VASP, 4 runs (16 atoms): 372 to 481 s each on 32 vCPUs (AMD EPYC, Intel Xeon).", "r²SCAN bands of a wire, in VASP (16 atoms): 541 s on 32 vCPUs (AMD EPYC).", "r²SCAN single point of a bulk crystal, in VASP (8 atoms): 289 s on 16 vCPUs (AMD EPYC).", "PBEsol bands of a wire, in VASP (16 atoms): 360 s on 32 vCPUs (AMD EPYC).", "PBEsol single point of a bulk crystal, in VASP (8 atoms): 93 s on 16 vCPUs (AMD EPYC).", "RPBE bands of a wire, in VASP (16 atoms): 456 s on 32 vCPUs (AMD EPYC).", "RPBE single point of a bulk crystal, in VASP (8 atoms): 99 s on 16 vCPUs (AMD EPYC).", "PBEsol bands with spin–orbit coupling of a wire, in VASP (16 atoms): 1,258 s on 32 vCPUs (Intel Xeon)."]}